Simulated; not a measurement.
{"reaction": "Ru(CO)4(NCMe) → Ru(CO)3(NCMe) + CO", "what": "Loss of CO from (acetonitrile)tetracarbonylruthenium as a neutral molecule, in the gas", "ligands": {"CO": "carbonyl", "NCMe": "acetonitrile"}, "about": "Each species is calculated as one uncharged molecule in vacuum, in its lowest form found, whatever its form in a real solid, liquid or vapour. Molecules are chosen to fill series, and some have never been made.", "series": ["Loss of CO from Ru(CO)4Z (Z neutral) as a neutral molecule, in the gas"], "method": {"program": "The DFT code, in Gaussian basis sets, with all electrons and scalar relativity (X2C).", "structures": "Shapes, conformers and spins were searched with the learned potential OrbMol-v2. The lowest few of each spin were then relaxed in PBE0-D3(BJ), which also gave the harmonic vibrations. That used x2c-TZVPPall on C and H, and the energies' basis on other atoms.", "energies": "Single points on those structures, each with a search for lower electronic states, in x2c-TZVPPall (quadruple zeta from K on) with added diffuse functions, and with no counterpoise correction. Open shells are unrestricted, and so is a singlet where that lowers it. Each species has the spin that is lowest in ωB97M-V, which is the main method. ωB97M(2) is a double hybrid. Its second-order term can fail badly for a partly filled d shell, above all in the first row.", "CCSD(T)": "On restricted Hartree–Fock orbitals, in x2c-TZVPPall, plus MP2's change on going to x2c-QZVPPall with added diffuse functions. Hf to Hg instead have cc-pwCVTZ-PP and cc-pwCVQZ-PP, with core potentials. The valence is correlated, with any shells just under it, and the rest is frozen. It isn't extrapolated to a complete basis.", "thermal_terms": "An ideal gas at 1 bar, of rigid rotors with PBE0-D3(BJ)'s unscaled harmonic vibrations. The entropy of modes under about 100 cm⁻¹ is damped by Grimme's formula. Only one conformer counts, so entropies and free energies of floppy molecules are rough. All the methods share these terms, and the spin–orbit shift.", "charges_and_bond_orders": "Intrinsic charges and spin populations come from the DFT code's own form of intrinsic atomic orbitals, and bond orders are Wiberg–Mayer indices in similar orbitals.", "spin_orbit_coupling": "Its shift is that of self-consistent two-component PBE0, in a triple-zeta basis with spin–orbit core potentials on heavy atoms. A light degenerate radical has its first-order lowering instead, and a free F, Cl or Br atom has its hydride's shift plus that lowering (an atom's from the DFT code's built-in PBE atom)."}, "check_against_measurements": "On 25 measured binding enthalpies of neutral ligands (mostly CO on transition metals, and amines and ethers on group 13), ωB97M-V is off by a mean of 13 kJ/mol (12%), and misses the marks that were set beforehand. Its changes between like molecules are 52% off, and 23 of the 27 clear ones have the right sign. The other methods' mean errors are PBE0-D3(BJ) 14% (a miss), r²SCAN-D4 17% (a miss), ωB97M(2) 27% (a miss), CCSD(T) 9.9% on 18. CCSD(T)'s leaves out 2 cases with a free Cu atom or opposed spins, withheld by a rule made after this check showed that such values can be far off.", "check_of_the_search": "Of 139 random reactions that were searched again, with 2.5 times the effort and other random starts, 0 of 263 species and 2 of 32 saddles came out over 4 kJ/mol lower. The largest fall in a barrier was 41 kJ/mol (13%). The reaction enthalpies moved by a mean of 0.1 kJ/mol (0.04%). That leaves out 1 whose repeat hadn't ended.", "products_less_reactants": {"enthalpy_at_298_K_kJ_per_mol": {"ωB97M-V": 107.1, "PBE0-D3(BJ)": 121.2, "r²SCAN-D4": 126.7, "ωB97M(2)": 115.0, "CCSD(T)": 102.1}, "agreement": "The 5 values agree on its sign. They span 25 kJ/mol, or 23% of ωB97M-V's.", "its_parts_kJ_per_mol": {"ωB97M-V electronic energy": 112.6, "spin–orbit shift": 0.0, "PBE0-D3(BJ) zero-point energy": -7.6, "heating to 298 K": 2.1}, "PBE0-D3(BJ)_entropy_at_298_K_J_per_mol_K": 165, "ωB97M-V_Gibbs_energy_at_1_bar_kJ_per_mol": {"298 K": 58, "500 K": 24, "700 K": -10}, "D3(BJ)_dispersion's_part_of_PBE0's_value_kJ_per_mol": 9.8}, "the_broken_bond_in_PBE0-D3(BJ)": {"ligand": "CO", "distances_Å": {"Ru–C": 1.94}, "bond_order": 0.81, "relaxed_force_constant_N_per_m": 222, "ligand's_intrinsic_charge_e": -0.2, "ligand's_Bader_charge_e": -0.22, "electronic_energy_to_part_the_unrelaxed_fragments_kJ_per_mol": 177, "their_relaxation_afterwards_kJ_per_mol": {"the rest": -49, "the ligand": -2}}, "ceilings_on_the_rate": {"method": "A rough ceiling, as no path was searched: the equilibrium constant, times the rate at which the two products would rejoin if every collision of hard spheres 5 Å across did so, and at most kT/h. A barrier to rejoining, a change of spin or the need to line up makes the real rate lower, perhaps by powers of ten. It's the forward rate alone, in the high-pressure limit, so a small molecule at a reactor's pressure can be far slower, and a surface far faster. The rates aren't checked against measurements, and an error of 10 kJ/mol changes one 8-fold at 300 °C. The methods share their entropies, whose error can be tenfold too, and isn't in the spread.", "200 °C": {"log10_of_the_rate_per_s": {"ωB97M-V": 6.8, "PBE0-D3(BJ)": 5.2, "r²SCAN-D4": 4.6, "ωB97M(2)": 5.9, "CCSD(T)": 7.3}, "spread_across_methods_in_powers_of_ten": 2.7, "in_ωB97M-V": {"set_by": "the products' parting", "ΔH_kJ_per_mol": 106, "log10_of_the_prefactor_of_exp(−ΔH/RT)_per_s": 18.4}}, "300 °C": {"log10_of_the_rate_per_s": {"ωB97M-V": 8.8, "PBE0-D3(BJ)": 7.5, "r²SCAN-D4": 7.0, "ωB97M(2)": 8.1, "CCSD(T)": 9.3}, "spread_across_methods_in_powers_of_ten": 2.2, "in_ωB97M-V": {"set_by": "the products' parting", "ΔH_kJ_per_mol": 105, "log10_of_the_prefactor_of_exp(−ΔH/RT)_per_s": 18.4}}, "400 °C": {"log10_of_the_rate_per_s": {"ωB97M-V": 10.3, "PBE0-D3(BJ)": 9.2, "r²SCAN-D4": 8.7, "ωB97M(2)": 9.6, "CCSD(T)": 10.6}, "spread_across_methods_in_powers_of_ten": 1.9, "in_ωB97M-V": {"set_by": "the products' parting", "ΔH_kJ_per_mol": 104, "log10_of_the_prefactor_of_exp(−ΔH/RT)_per_s": 18.3}}}, "species": [{"species": "Ru(CO)4(NCMe)", "name": "(acetonitrile)tetracarbonylruthenium", "formula": "C6H3NO4Ru", "spin": "singlet", "spins_tried": ["singlet", "triplet"], "starts_relaxed": {"by the learned potential": 38, "by DFT, until clearly higher": 4}, "in_PBE0-D3(BJ)": {"bonds_to_the_centre": [{"ligand": "CO", "count": 3, "distances_Å": {"Ru–C": 1.94}, "bond_order": 0.81, "relaxed_force_constant_N_per_m": 222, "ligand's_intrinsic_charge_e": -0.2}, {"ligand": "CO", "count": 1, "distances_Å": {"Ru–C": 1.874}, "bond_order": 1.02, "relaxed_force_constant_N_per_m": 333, "ligand's_intrinsic_charge_e": -0.07}, {"ligand": "NCMe", "count": 1, "distances_Å": {"Ru–N": 2.074}, "bond_order": 0.37, "relaxed_force_constant_N_per_m": 159, "ligand's_intrinsic_charge_e": 0.13}], "angles_degrees": {"C–Ru–C": [90, 120], "C–Ru–N": [90, 180]}, "centre's_charge_e": {"intrinsic": 0.54, "Bader": 0.78}, "dipole_moment_D": 7.34, "highest_filled_level_eV": -6.16, "orbital_gap_eV": 5.01, "zero_point_energy_kJ_per_mol": 210.5, "entropy_at_298_K_J_per_mol_K": 498, "strongest_harmonic_infrared_bands_[cm⁻¹,km/mol]": [[393, 123], [616, 141], [2066, 2854], [2089, 465], [2162, 452]], "atoms_Å": "Ru 0.000 0.000 0.000; C -0.487 1.443 -1.203; O -0.771 2.308 -1.892; C -1.380 -0.978 0.951; O -2.191 -1.537 1.529; C 0.133 1.214 1.421; O 0.215 1.953 2.285; C 1.864 -0.488 0.227; O 2.963 -0.759 0.379; C -0.332 -3.021 -3.535; C -0.229 -2.086 -2.441; N -0.148 -1.344 -1.573; H 0.474 -2.847 -4.248; H -1.289 -2.895 -4.042; H -0.260 -4.042 -3.158"}}, {"species": "Ru(CO)3(NCMe)", "name": "(acetonitrile)tricarbonylruthenium", "formula": "C5H3NO3Ru", "spin": "singlet", "spins_tried": ["singlet", "triplet"], "starts_relaxed": {"by the learned potential": 38, "by DFT, until clearly higher": 2}, "in_PBE0-D3(BJ)": {"bonds_to_the_centre": [{"ligand": "CO", "count": 2, "distances_Å": {"Ru–C": 1.903}, "bond_order": 0.98, "relaxed_force_constant_N_per_m": 250, "ligand's_intrinsic_charge_e": -0.14}, {"ligand": "CO", "count": 1, "distances_Å": {"Ru–C": 1.858}, "bond_order": 1.11, "relaxed_force_constant_N_per_m": 337, "ligand's_intrinsic_charge_e": -0.07}, {"ligand": "NCMe", "count": 1, "distances_Å": {"Ru–N": 2.064}, "bond_order": 0.38, "relaxed_force_constant_N_per_m": 148, "ligand's_intrinsic_charge_e": 0.12}], "angles_degrees": {"C–Ru–C": [89, 142], "C–Ru–N": [93, 173]}, "centre's_charge_e": {"intrinsic": 0.23, "Bader": 0.65}, "dipole_moment_D": 8.34, "highest_filled_level_eV": -5.88, "orbital_gap_eV": 3.98, "zero_point_energy_kJ_per_mol": 189.6, "entropy_at_298_K_J_per_mol_K": 465, "strongest_harmonic_infrared_bands_[cm⁻¹,km/mol]": [[431, 51], [630, 69], [2042, 2003], [2062, 829], [2138, 609]], "atoms_Å": "Ru 0.000 0.000 0.000; C -1.623 0.257 0.960; O -2.516 0.263 1.677; C 0.822 1.245 1.107; O 1.331 2.038 1.755; C 1.602 -1.026 0.020; O 2.488 -1.724 0.219; C -2.008 -2.650 -3.255; C -1.388 -1.842 -2.232; N -0.894 -1.202 -1.419; H -2.992 -2.249 -3.501; H -1.388 -2.655 -4.152; H -2.121 -3.674 -2.896"}}, {"species": "CO", "name": "carbon monoxide", "formula": "CO", "smiles": "[C-]#[O+]", "spin": "singlet"}], "run_times": ["search over shapes, conformers and spins, with the learned potential OrbMol-v2, 3 runs (2 to 15 atoms): 11 to 80 s each on 4 vCPUs (AMD EPYC, Intel Xeon).", "PBE0-D3(BJ) relaxations and vibrations, in the DFT code, 2 runs (13 to 15 atoms): 284 to 507 s each on 8 vCPUs (AMD EPYC).", "single points in four functionals, with PBE0's charges and bond orders, in the DFT code, 2 runs (13 to 15 atoms): 174 to 209 s each on 8 vCPUs (AMD EPYC).", "PBE0-D3(BJ) relaxations and vibrations, in the DFT code (2 atoms): 6 s on 4 vCPUs (AMD EPYC).", "single points in four functionals, with PBE0's charges and bond orders, in the DFT code (2 atoms): 9 s on 4 vCPUs (AMD EPYC).", "PBE0 single points without and with spin–orbit coupling, in the DFT code (15 atoms): 12 s on 8 vCPUs (AMD EPYC).", "CCSD(T) in a triple-zeta basis, and MP2 in a quadruple-zeta one, in the DFT code (15 atoms): 337 s on 32 vCPUs (AMD EPYC).", "PBE0 single points without and with spin–orbit coupling, in the DFT code, 2 runs (2 to 13 atoms): 3 to 19 s each on 4 vCPUs (AMD EPYC).", "CCSD(T) in a triple-zeta basis, and MP2 in a quadruple-zeta one, in the DFT code (13 atoms): 300 s on 16 vCPUs (AMD EPYC).", "CCSD(T) in a triple-zeta basis, and MP2 in a quadruple-zeta one, in the DFT code (2 atoms): 3 s on 4 vCPUs (AMD EPYC).", "PBE0-D3(BJ) single points of the two unrelaxed fragments, in the DFT code (13 atoms): 25 s on 4 vCPUs (AMD EPYC)."]}